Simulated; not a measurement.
{"formula": "Sr3Ni6As4P2", "space_group": "Immm", "property": "relaxed structure and formation energy", "method": {"name": "r²SCAN", "program": "dft", "known_error": "On compounds other than oxides and halides in our tests, it missed measured formation enthalpies by 0.06 eV per atom and volumes by 1.6% on average. Its competing phases and elements may have used any of our builds. Put on one zero, their energies agreed within 0.13 meV per atom in nine of ten, but about one magnetic run in fifty ended in another state."}, "notes": ["A learned potential took the relaxation's first steps, and DFT finished it. No distortion of lower symmetry was looked for, except any that an order of spins or orbitals brings, so the crystal may be unstable against one.", "The hull is built from a list of measured and predicted phases of these elements, in the same method. Most of those were relaxed by a learned potential and then loosely by DFT, which in a few left the potential's cell as it was.", "In our tests the cohesive energies of 22 transition metals missed by 0.4 eV per atom on average, and a compound carries its elements' errors in proportion.", "The states at the Fermi level are averaged over about 0.1 eV.", "A label such as Sr1 counts that element's sites, in the structure's order.", "Our list of phases has no other structure of this formula, so none was compared."], "structure": {"cell": {"a": 4.011, "b": 10.703, "c": 12.126}, "sites": [["Sr", "2a", 0, 0, 0], ["Sr", "4i", 0, 0, 0.3181], ["Ni", "4h", 0, 0.2162, 0.5], ["Ni", "8l", 0, 0.2668, 0.1452], ["As", "8l", 0, 0.3405, 0.3336], ["P", "4g", 0, 0.3864, 0]], "relaxed_in": "r²SCAN", "before_relaxation": {"source": "a calculated one, made by putting other elements into a structure from the Materials Project or the Crystallography Open Database and relaxing it with the learned potential PET-OMat", "space_group": "Immm", "cell": {"a": 4.044, "b": 10.497, "c": 12.316}, "sites": [["Sr", "2a", 0, 0, 0], ["Sr", "4i", 0, 0, 0.3212], ["Ni", "4h", 0, 0.2209, 0.5], ["Ni", "8l", 0, 0.2645, 0.1438], ["As", "8l", 0, 0.345, 0.3315], ["P", "4g", 0, 0.3887, 0]]}}, "values": {"formation_energy_eV_per_atom": -0.78, "energy_above_hull_meV_per_atom": 37, "cohesive_energy_eV_per_atom": 4.22, "band_gap_eV": 0.0, "states_at_fermi_level_per_eV_per_atom": 0.6, "unenhanced_sommerfeld_coefficient_mJ_per_K2_per_mol_of_atoms": 1.42, "density_g_per_cm3": 6.23, "volume_Å3_per_atom": 17.35, "magnetic_order": "none", "dimensions_of_bonding": 3, "is_polar": false, "nearest_neighbours_Å": {"Ni–P": 2.18, "Ni–As": 2.33, "Sr–Ni": 3.2, "Sr–As": 3.21}, "neighbours": {"Sr1": "8 As at 3.32 Å, 8 Ni (4 at 3.35 and 4 at 3.64 Å) and 2 Sr at 3.86 Å [SrAs₈ cube]", "Sr2": "8 Ni (2 at 3.20, 4 at 3.23 and 2 at 3.54 Å), 4 As at 3.21 Å, 4 P at 3.22 Å and 1 Sr at 3.86 Å [distorted SrAs₄P₄ cube; 2 more As at 3.65 Å]", "Ni1": "2 P at 2.29 Å, 2 As at 2.42 Å, 4 Ni at 2.67 Å and 2 Sr at 3.20 Å [NiP₂As₂ tetrahedron, angles 105 to 123°]", "Ni2": "1 P at 2.18 Å, 3 As (2 at 2.33 and 1 at 2.42 Å), 2 Ni at 2.67 Å and 4 Sr (2 at 3.23, 1 at 3.35 and 1 at 3.54 Å) [3 more Ni at 3.26 to 3.52 Å]", "As": "4 Ni (2 at 2.33 and 2 at 2.42 Å) and 4 Sr (2 at 3.21 and 2 at 3.32 Å)", "P": "4 Ni (2 at 2.18 and 2 at 2.29 Å), 1 P at 2.43 Å and 4 Sr at 3.22 Å"}, "lowest_mixture_of_other_formulas": [{"formula": "SrNi2As2", "space_group": "I4/mmm", "share_of_atoms": 0.4, "formation_energy_eV_per_atom": -0.729, "structure_is_from": "the Materials Project"}, {"formula": "SrNi9P5", "space_group": "P6_3/mmc", "share_of_atoms": 0.4, "formation_energy_eV_per_atom": -0.701, "structure_is_from": "the Materials Project"}, {"formula": "SrAs", "space_group": "P-62m", "share_of_atoms": 0.107, "formation_energy_eV_per_atom": -1.291, "structure_is_from": "the Materials Project"}, {"formula": "Sr3As4", "space_group": "Fdd2", "share_of_atoms": 0.093, "formation_energy_eV_per_atom": -1.151, "structure_is_from": "the Materials Project"}], "energy_above_that_mixture_meV_per_atom": 37}, "notes_on_the_results": {"notes": ["Through its 8 As, Sr1 shares faces with 4 Sr, edges with 4 Sr and 8 Ni, and corners with 16 Ni. Through its 4 As and 4 P, Sr2 shares faces with 4 Sr, edges with 4 Sr and 8 Ni, and corners with 16 Ni. Through its 2 As and 2 P, Ni1 shares edges with 4 Sr and 4 Ni, and corners with 8 Sr and 4 Ni (Ni–P/As–Ni 123 to 128°). Through its 3 As and 1 P, Ni2 shares edges with 4 Sr and 4 Ni, and corners with 8 Sr and 4 Ni (Ni–P/As–Ni 108 to 128°).", "The formation energy is relative to fcc Sr (ferromagnetic in r²SCAN, unlike the real metal; the moments lower that metal by about 8 meV per Sr atom), ferromagnetic fcc Ni, black As (not its usual form) and black P (measured enthalpies usually start from red P or else from white P, which lies higher).", "No lower state came from starting with parallel or opposed spins."]}, "run_times": {"relaxation_and_ground_state": ["The learned potential PET-OMat, first guess at the structure, which DFT may not use (15 atoms): 11 s on 4 vCPUs (Intel Xeon).", "r²SCAN single point, 11 runs: from 23 s to 73 s (both of those: 15 atoms, 135 k-points, spin-polarised, light settings) on 4 vCPUs, summing to 7.2 min.", "r²SCAN single point (30 atoms, 72 k-points, spin-polarised, light settings): 3 s on one H100 GPU.", "r²SCAN relaxation (15 atoms, 135 k-points, 6 steps): 11 s on 16 vCPUs (Intel Xeon 6975P-C).", "r²SCAN single point with band energies (15 atoms, 160 k-points, bands at 135 k-points): 45 s on 4 vCPUs (AMD EPYC).", "Together these used 35 vCPU-minutes and 3 s of an H100."]}}